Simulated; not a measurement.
{"formula": "AgHg2Br6", "space_group": "C2/c", "property": "electric field gradients and quadrupole couplings", "method": {"name": "r²SCAN+rVV10", "program": "dft", "known_error": "These runs use the DFT code's usual PAW data, as the ground state did."}, "notes": ["The gradients are for atoms at rest. Vzz is the tensor's principal value of largest size. A coupling is the size of eQVzz/h, for the isotope's tabulated quadrupole moment Q (Stone, IAEA, INDC(NDS)-0833, 2021). A site's number counts its element's sites in the structure's order.", "Spin–orbit coupling is left out, which can move the gradients at and beside Hg. In our tests it moved some heavy elements' by next to nothing, and Bi's in Bi₂Se₃ by over half.", "We haven't compared a gradient at Hg with measurement, so the known error doesn't cover it.", "The gradients are those of the magnetic state, whose order, uneven filling of the orbitals or slight distortion can give a site a gradient or an asymmetry that the structure's symmetry forbids. Where it makes a site's atoms differ, the largest is given. An NQR line leaves out the hyperfine field of that order, which would split it.", "The remaining notes are on the crystal's structure and ground state.", "r²SCAN+rVV10 can choose the wrong magnetic order, or give one to a crystal that really has none."], "caution": "The crystal's structure or ground state is in some doubt; see the notes after the results.", "values": {"sites": {"Ag": {"Vzz_1e21_V_per_m2": 2.32, "asymmetry": 0.3}, "Hg": {"Vzz_1e21_V_per_m2": -42.6, "asymmetry": 0.23, "Vzz_axis": "towards a neighbouring Br", "isotope": "201Hg", "quadrupole_coupling_size_MHz": 398, "highest_NQR_line_MHz": 201}, "Br1": {"Vzz_1e21_V_per_m2": 46.9, "asymmetry": 0.34, "isotope": "79Br", "quadrupole_coupling_size_MHz": 350, "highest_NQR_line_MHz": 178}, "Br2": {"Vzz_1e21_V_per_m2": 30.2, "asymmetry": 0.36, "isotope": "79Br", "quadrupole_coupling_size_MHz": 225, "highest_NQR_line_MHz": 115}, "Br3": {"Vzz_1e21_V_per_m2": -38.3, "asymmetry": 0.67, "isotope": "79Br", "quadrupole_coupling_size_MHz": 286, "highest_NQR_line_MHz": 153}}}, "structure": {"cell": {"a": 13.872, "b": 10.52, "c": 7.981, "beta": 111.22}, "sites": [["Ag", "4e", 0, 0.0282, 0.25], ["Hg", "8f", 0.2446, 0.4312, 0.8485], ["Br", "8f", 0.1144, 0.5111, 0.967], ["Br", "8f", 0.1226, 0.1406, 0.7044], ["Br", "8f", 0.1254, 0.2053, 0.2227]], "relaxed_in": "r²SCAN+rVV10", "starting_structure": "a calculated one from the Alexandria database"}, "ground_state": {"method": "r²SCAN+rVV10", "program": "dft", "energy_above_hull_meV_per_atom": 52, "magnetic_order": "antiferromagnetic"}, "notes_on_the_results": {"notes": ["The remaining notes are on the crystal's structure and ground state.", "The crystal's relaxation moved far from the starting structure.", "The ground state's band edges weren't searched for again with spin–orbit coupling, so its gap with that may be too wide.", "In r²SCAN+rVV10, a gap as narrow as this crystal's is often half the real one, or less."]}, "run_times": {"this_property": ["r²SCAN+rVV10 single point with electric field gradients (36 atoms, 36 k-points, spin-polarised): 32 s on 16 vCPUs (Intel Xeon)."]}}